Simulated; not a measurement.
{"formula": "DyOF", "space_group": "R-3m", "property": "point defect", "of": {"defect": "O on F's site"}, "method": {"name": "HSE06 supercell at one k-point, with the atoms held where r²SCAN left them after a search in PBEsol, and corrected for its size", "program": "VASP 6.6.1, with our DFT code for the band gap and the permittivities, and pydefect 0.10.1 for the correction"}, "notes": ["Charges from +3 to −1 were calculated, in a supercell of 66 atoms whose images lie 10.0 Å apart. There, at one mean-value k-point, away from Γ, VASP relaxed 16 defect structures with PBEsol, and then, with r²SCAN, the best at each charge that the defect held. A relaxation stops, often at its first step in the second functional, once it is predicted to gain under 4 meV more in the first or 8 meV in the second, and that gain is counted. One that runs out of steps may have up to 50 meV left. The size correction (after Kumagai and Oba) uses a static permittivity of 11.8 to 12.5 by axis.", "Only the nearest neighbours are listed, so longer bonds may be left out.", "The remaining notes are on the crystal's structure and ground state.", "Dy is calculated as trivalent, with its 4f electrons held in the core, so their moment and levels are left out. Its PAW file is pslibrary's, regenerated with an added f projector that was set by agreement with VASP.", "The gap in r²SCAN is usually too narrow, but the 4f levels that are left out, above all Pr's and Tb's, can really lie inside a wide gap, and make the real one narrower still."], "caution": "Some of these results are doubtful; see the notes after them.", "structure": {"cell": {"a": 3.789, "c": 18.845}, "sites": [["Dy", "6c", 0, 0, 0.2417], ["O", "6c", 0, 0, 0.1213], ["F", "6c", 0, 0, 0.3696]], "relaxed_in": "r²SCAN", "starting_structure": "a calculated one from the Materials Project"}, "values": {"host_band_gap_eV": 6.66, "stable_charges": [2, 1, -1], "transition_levels": [{"charges": "+2/+1", "above_valence_band_eV": 0.44, "below_conduction_band_eV": 6.22}, {"charges": "+1/-1", "above_valence_band_eV": 1.52, "below_conduction_band_eV": 5.14}]}, "ground_state": {"method": "r²SCAN", "program": "our DFT code", "energy_above_hull_meV_per_atom": 0, "magnetic_order_without_4f_moments": "none"}, "notes_on_the_results": {"notes": ["VASP then ran HSE06 on four of the defect's structures and on the perfect cell, with the atoms held. Those are the states that were stable in r²SCAN or might become so, and the hybrid hasn't tested any other charge. The valence-band top is the perfect cell's highest level, moved by r²SCAN's step from its k-point to the true top, and the gap of 6.7 eV is HSE06's by our DFT code. The 4f electrons of Dy are held in the core, so any band edge, level or trapping that they would bring is left out.", "As the Fermi level rises through the gap, the defect's charge goes from +2 to +1, then −1. (+2/+1) lies 0.44 eV above the valence-band top and 6.22 eV below the conduction-band bottom. (+1/−1) lies 1.52 eV above the valence-band top and 5.14 eV below the conduction-band bottom. It takes more than one electron at once (negative U), and there the charge 0 lies 0.39 eV higher.", "Counting from the valence-band top, the study from r²SCAN's energies, in the same gap, has (+2/+1) at 0.56 eV; (+1/−1) at 1.38 eV.", "At a charge of −1, it has 4 Dy at 2.28 Å, 3 F at 2.68 Å and 3 O at 2.76 Å, where F had 4 Dy at 2.42 Å, 3 F at 2.58 Å and 3 O at 2.71 Å. At a charge of +1, it has 1 O at 1.49 Å, 2 Dy at 2.19 Å and 2 F at 2.64 Å, where F had 4 Dy at 2.42 Å, 3 F at 2.58 Å and 3 O at 2.71 Å (of which 2 Dy are now 3.19 to 3.53 Å away, 2 O are now 3.18 Å away and 1 F is now 3.49 Å away), and lies 1.3 Å off the site. At a charge of +2, with one unpaired electron and 82% of the atoms' spin on two O, it has 3 O at 1.40 to 2.87 Å, 2 Dy at 2.28 Å and 2 F at 2.65 to 2.67 Å, where F had 4 Dy at 2.42 Å, 3 F at 2.58 Å and 3 O at 2.71 Å (of which 2 Dy are now 3.08 to 3.10 Å away and 1 F is now 3.17 Å away), and lies 0.9 Å off the site.", "At a charge of +2, HSE06 leaves a force of 2.3 eV/Å, net of any in the perfect cell, on an atom, so that state might gain up to some tenths of an eV by relaxing.", "In the study in r²SCAN, the last hole at a charge of +2 is bound hardly more deeply, if at all, than one that traps itself in the perfect crystal, which gains 0.93 eV with its self-interaction avoided. So it may belong or pass to the host, and that charge may not be stable. HSE06 often makes so wide a gap too narrow, by a few tenths of an eV or, in the widest, by over 2 eV, so levels may lie further from one edge or both than is given, and one just inside the true gap may be missed."], "on_the_method": {"known_error": "This sort of defect wasn't checked systematically, but donors' levels deeper than 0.1 eV were 0.3 eV from measured ones on average, and anion vacancies' 0.5 eV."}}, "run_times": {"this_property": ["Our DFT code, r²SCAN single point (6 atoms, 108 k-points): 5 s on 4 vCPUs (Intel Xeon).", "Our DFT code, HSE06 single point with band energies (6 atoms, 64 k-points, bands at 2 k-points): 18 s on 16 vCPUs (AMD EPYC).", "Our DFT code, r²SCAN single point with band energies (6 atoms, 256 k-points, bands at 4 k-points): 9 s on 4 vCPUs (AMD EPYC).", "Our DFT code, r²SCAN DFPT Γ-point phonons, permittivity and Born charges with their ground state (6 atoms, 108 k-points): 36 s on 4 vCPUs (AMD EPYC 9R45).", "pydefect, finite-size charge corrections, 20 runs: 2 to 4 s each on 4 vCPUs (AMD EPYC), summing to 56 s.", "Its runs, timed or not, include those on the perfect crystal, and the semilocal search for the defect's structures."]}}